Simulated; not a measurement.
{"formula": "SrTe2", "space_group": "I4/mcm", "property": "lattice thermal conductivity", "of": {"temperature_K": 300}, "method": {"name": "the phonons' Boltzmann equation with three-phonon, four-phonon and isotope scattering, and wave-like tunnelling between branches, on forces from r²SCAN+rVV10", "program": "The DFT code, phono3py 4.13 and FourPhonon 1.3, with our own scripts for the force constants", "known_error": "In our test of r²SCAN near 300 K on 44 crystals that are bonded in three dimensions, it lay typically 13% above single crystals' measured values and 50% above polycrystals', and one in ten was off by a factor of 2."}, "notes": ["The conductivity is a mean over directions, for the perfect lattice as it is at 0 K, whether or not that survives to this temperature.", "The force constants were fitted to the forces in 108 randomly displaced supercells, with Born charges found by perturbation theory with r²SCAN.", "The strongest bonds set the cubic forces' share, which says little of a loosely held atom.", "The carriers' medians are weighted by the heat that each mode carries, and that of the free path needn't be the product of the other two. These medians follow whichever modes still carry the heat, so more scattering can raise them.", "Branches are counted from the lowest at each wavevector.", "The phonons' mesh has 2,178 wavevectors, and a listed mode's share of the heat is that of all its equivalent wavevectors together. The modes nearest Γ also stand for the longer waves that the mesh misses, so their shares, and those of the lowest frequencies, depend on the mesh.", "Tunnelling between branches is in the conductivity, and is left out of the shares of the heat and of the medians.", "Wavevectors q are in the reciprocal axes of the conventional cell.", "The values leave out spin–orbit coupling.", "The remaining notes are on the crystal's structure and ground state.", "Without spin–orbit coupling, a narrow gap in r²SCAN+rVV10 of a compound of Sb, Te, Hg or Tl can be too wide as well as too narrow."], "structure": {"cell": {"a": 7.025, "c": 8.377}, "sites": [["Sr", "4a", 0, 0, 0.25], ["Te", "8h", 0.1403, 0.6403, 0]], "relaxed_in": "r²SCAN+rVV10", "starting_structure": "a calculated one, made by putting other elements into a structure from the Materials Project or the Crystallography Open Database and relaxing it with the learned potential PET-OMat"}, "values": {"conductivity_W_per_m_K": 2.0, "conductivity_by_axis_W_per_m_K": {"a": 2.1, "b": 2.1, "c": 1.8}, "isotopically_pure_conductivity_W_per_m_K": 2.0, "conductivity_in_100_nm_grains_W_per_m_K": 1.5, "conductivity_by_axis_within_one_100_nm_grain_W_per_m_K": {"a": 1.6, "b": 1.6, "c": 1.4}, "frequency_below_which_heat_is_carried_in_100_nm_grains_cm-1": {"50%": 49, "90%": 90}, "percent_of_heat_by_the_lowest_three_branches_in_100_nm_grains": 57, "lattice_thermal_diffusivity_mm2_per_s": 1.7, "isochoric_heat_capacity_MJ_per_m3_K": 1.18, "heat_carriers": {"median_free_path_nm": 14, "median_speed_km_per_s": 1.7, "median_lifetime_ps": 8.5, "percent_of_heat_capacity_that_carries_half_the_heat": 2.4}, "frequency_below_which_heat_is_carried_cm-1": {"50%": 42, "90%": 83}, "percent_of_heat_by_frequency_cm-1": {"0 to 20": 21, "20 to 40": 27, "40 to 60": 27, "60 to 80": 14, "80 to 100": 6, "100 to 120": 4, "over 120": 2}, "percent_of_heat_by_branch": {"1": 20, "2": 21, "3": 25, "4": 6, "5": 5, "6": 4, "7 to 18": 19}, "modes_that_carry_the_most_heat": [{"branch": 3, "at": "q = (1/11, 0, 0)", "equivalent_wavevectors": 4, "frequency_cm-1": 15, "speed_km_per_s": 3.4, "lifetime_ps": 120, "percent_of_heat": 5.0}, {"branch": 1, "at": "q = (1/11, 0, 1/9)", "equivalent_wavevectors": 8, "frequency_cm-1": 12, "speed_km_per_s": 1.9, "lifetime_ps": 150, "percent_of_heat": 3.2}, {"branch": 3, "at": "q = (0, 0, 1/9)", "equivalent_wavevectors": 2, "frequency_cm-1": 14, "speed_km_per_s": 3.1, "lifetime_ps": 140, "percent_of_heat": 2.6}, {"branch": 3, "at": "q = (1/11, 1/11, 0)", "equivalent_wavevectors": 4, "frequency_cm-1": 25, "speed_km_per_s": 4.0, "lifetime_ps": 40, "percent_of_heat": 2.0}, {"branch": 2, "at": "q = (1/11, 0, 0)", "equivalent_wavevectors": 4, "frequency_cm-1": 12, "speed_km_per_s": 2.7, "lifetime_ps": 70, "percent_of_heat": 1.9}, {"branch": 3, "at": "q = (1/11, 1/11, 1/9)", "equivalent_wavevectors": 8, "frequency_cm-1": 28, "speed_km_per_s": 3.7, "lifetime_ps": 18, "percent_of_heat": 1.4}, {"branch": 3, "at": "q = (1/11, 0, 1/9)", "equivalent_wavevectors": 8, "frequency_cm-1": 21, "speed_km_per_s": 3.3, "lifetime_ps": 19, "percent_of_heat": 1.3}, {"branch": 3, "at": "q = (2/11, 1/11, 1/9)", "equivalent_wavevectors": 16, "frequency_cm-1": 39, "speed_km_per_s": 3.5, "lifetime_ps": 11, "percent_of_heat": 1.3}], "heat_capacity_weighted_anharmonic_linewidth_percent_of_frequency": 2.3, "cubic_forces_at_classical_thermal_displacements_percent_of_harmonic": 22, "four_phonon_percent_of_heat_carrying_phonons_scattering": 8, "tunnelling_percent_of_conductivity": 5}, "ground_state": {"method": "r²SCAN+rVV10", "program": "dft", "energy_above_hull_meV_per_atom": 13, "magnetic_order": "none"}, "notes_on_the_results": {"notes": ["The conductivity would be 9% higher without four-phonon scattering, and 1% lower in the relaxation-time approximation.", "Our own correction for the longest sound waves, which phono3py's mesh samples poorly, gives 8% of the conductivity.", "The grains' walls are taken to scatter every phonon. The conductivity in grains includes 0.10 W/(m K) of tunnelling, which was calculated again with the walls' scattering added to the modes' widths. The values by axis within one grain include tunnelling.", "Tunnelling isn't calculated again for the mean values without four-phonon scattering and with one isotope of each element, but is held at 0.10 W/(m K).", "By the fitted force constants, the lowest optical mode at Γ is 36 cm⁻¹, moving the atoms mostly perpendicular to c, with 85% of its kinetic energy on Te and 15% on Sr; and the lowest mode of the waves that double the cell, at q = (1/2, 1/2, 0), is 39 cm⁻¹, moving the atoms mostly perpendicular to c, with 100% of its kinetic energy on Te. Under 40 cm⁻¹ the fit can be off by tens of cm⁻¹, and can hide a weak instability. A mode can be low because its atoms are heavy, so these shares needn't show which atom is held most loosely.", "A separate calculation of its harmonic spectrum, by frozen waves, found no imaginary mode at its own wavevectors."]}, "run_times": {"this_property": ["Drawing of randomly displaced supercells: 1 s on 4 vCPUs (AMD EPYC).", "r²SCAN+rVV10 single point, 68 runs: from 8 s (30 atoms, 2×2×2 k-mesh) to 25 s (30 atoms, 12 k-points) on 16 vCPUs, summing to 12 min.", "r²SCAN+rVV10 single point, 44 runs: from 13 s (18 atoms, 12 k-points) to 27 s (24 atoms, 9 k-points) on 4 vCPUs (AMD EPYC), summing to 14 min.", "r²SCAN DFPT permittivity and Born charges with their ground state (6 atoms, 72 k-points, 7×7×7 k-mesh for the density and further k-points of its own for the field's response): 72 s on 4 vCPUs (AMD EPYC).", "phono3py and FourPhonon, phonon Boltzmann transport with three-phonon scattering and randomly sampled four-phonon processes, after a fit of force constants to given forces (6 atoms, 2,178 three-phonon q-points): 3.7 min on 16 vCPUs (AMD EPYC).", "Together these used 5.3 vCPU-hours."]}}